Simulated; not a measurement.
{"formula": "La4PtSn3", "space_group": "Pmm2", "property": "Mössbauer parameters", "of": {"nucleus": "119Sn"}, "method": {"name": "r²SCAN", "program": "dft", "known_error": "In our tests its isomer shifts missed 27 measured ones by 0.12 mm/s on average, and its splittings were typically a quarter off, and too large for tin(II)."}, "notes": ["The parameters are for atoms at rest. Velocities are for the γ ray of 23.87 keV. The splitting has the sign of eQVzz, for the excited level's tabulated quadrupole moment Q of −132 mb (Stone, IAEA, INDC(NDS)-0833, 2021). A site's number counts its element's sites in the structure's order.", "The hyperfine field rests on the calculated magnetic order, leaves out its orbital and dipolar parts, and isn't given as a value. At Sb in Pd₂MnSb it was 15% too large (Phys. Rev. C 13, OSTI 7362589).", "The isomer shift is against CaSnO₃ or SnO₂, from the density at the nucleus by a straight line that is fitted to the measured shifts of 27 sites. How well it ranks similar crystals hasn't been tested.", "Spin–orbit coupling is left out, which can move the gradients at and beside Pt and Sn. In our tests it moved some heavy elements' by next to nothing, and Bi's in Bi₂Se₃ by over half.", "The gradients are those of the magnetic state, whose order, uneven filling of the orbitals or slight distortion can give a site a gradient or an asymmetry that the structure's symmetry forbids."], "caution": "The crystal's structure or ground state is in some doubt; see the notes after the results.", "values": {"sites": {"Sn1": {"isomer_shift_mm_per_s": 1.99, "quadrupole_splitting_mm_per_s": 1.43, "Vzz_1e21_V_per_m2": -17.2, "asymmetry": 0.15, "Vzz_axis": "along b", "contact_hyperfine_field_T": null}, "Sn2": {"isomer_shift_mm_per_s": 1.89, "quadrupole_splitting_mm_per_s": 0.77, "Vzz_1e21_V_per_m2": -8.86, "asymmetry": 0.58, "Vzz_axis": "along b", "contact_hyperfine_field_T": null}, "Sn3": {"isomer_shift_mm_per_s": 1.94, "quadrupole_splitting_mm_per_s": 1.29, "Vzz_1e21_V_per_m2": -15.5, "asymmetry": 0.2, "Vzz_axis": "along b", "contact_hyperfine_field_T": null}}, "mean_isomer_shift_mm_per_s": 1.94}, "structure": {"cell": {"a": 4.54, "b": 4.572, "c": 11.824}, "sites": [["La", "1a", 0, 0, 0], ["La", "1b", 0, 0.5, 0.4673], ["La", "1c", 0.5, 0, 0.7019], ["La", "1d", 0.5, 0.5, 0.2108], ["Pt", "1a", 0, 0, 0.2551], ["Sn", "1b", 0, 0.5, 0.7573], ["Sn", "1c", 0.5, 0, 0.4194], ["Sn", "1d", 0.5, 0.5, 0.927]], "relaxed_in": "r²SCAN", "starting_structure": "a guess, made by putting other elements into a known structure and scaling its cell"}, "ground_state": {"method": "r²SCAN", "program": "dft", "energy_above_hull_meV_per_atom": 67, "magnetic_order": "ferromagnetic", "kind_of_order_is_decided_in_this_method": false}, "notes_on_the_results": {"notes": ["At Sn1 the calculation gives a contact hyperfine field of −4.5 T, counted as positive along the crystal's net spin moment.", "At Sn2 the calculation gives a contact hyperfine field of −0.7 T, counted as positive along the crystal's net spin moment.", "At Sn3 the calculation gives a contact hyperfine field of +0.1 T, counted as positive along the crystal's net spin moment.", "By Löwdin's projections, Sn1's valence shell holds 1.38 s and 2.93 p electrons, of which the p orbital along the axis of Vzz holds 1.12 electrons, and the two across it 0.90 each on average; Sn2's valence shell holds 1.38 s and 3.15 p electrons, of which the p orbital along the axis of Vzz holds 1.07 electrons, and the two across it 1.04 each on average; Sn3's valence shell holds 1.37 s and 2.96 p electrons, of which the p orbital along the axis of Vzz holds 1.13 electrons, and the two across it 0.92 each on average. These counts move charge from anions to cations, so they compare only between sites with like neighbours, and to about 0.03 electron. In our tests such counts followed large changes of a gradient, but not always those of about 10%. In a few test crystals an s electron was worth about +3.6 mm/s of shift, and a p electron −0.4.", "The remaining notes are on the crystal's structure and ground state.", "The magnetic order is undecided, since the lowest states are too close to rank with confidence. DFT often gives a metal weak moments that the real one lacks, so this one's may not be real."]}, "run_times": {"this_property": ["r²SCAN single point with electric field gradients, 2 runs (8 atoms, spin-polarised): 2.7 min (792 k-points) and 3.0 min (1,560 k-points) on 16 vCPUs (AMD EPYC).", "r²SCAN single point (8 atoms, 384 k-points, spin-polarised): 69 s on 16 vCPUs (AMD EPYC).", "Together these used 1.8 vCPU-hours."]}}